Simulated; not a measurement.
{"formula": "Li4SnO4", "space_group": "Cmcm", "property": "effective masses", "method": {"name": "r²SCAN without spin–orbit coupling or phonons, as the bare bands' conductivity masses, averaged over each edge's carriers at 300 K", "program": "The DFT code and BoltzTraP2 26.3.1", "known_error": "We have no test on bands as narrow as its holes', whose masses depend strongly on the functional, and whose real carriers often hop as small polarons, while in our tests the electrons' masses of 12 semiconductors were 8% off HSE06's."}, "notes": ["A carrier's mass is the harmonic mean over directions.", "The distance to the next band is the least at one k-point, among the states within 0.1 eV of the edge.", "The remaining notes are on the crystal's structure and ground state.", "The gap in r²SCAN is typically 20 to 30% too narrow, by our tests."], "values": {"electron_mass_mₑ": 0.55, "electron_masses_by_direction_mₑ": {"along a": 0.53, "along b": 0.55, "along c": 0.58}, "electron_density_of_states_mass_mₑ": 0.54, "effective_density_of_conduction_states_at_300_K_per_cm3": 9.9e+18, "conduction_bottom_at": "Γ", "distance_to_the_next_conduction_band_eV": 1.59, "hole_mass_mₑ": 3.7, "hole_masses_by_direction_mₑ": {"along c": 2.9, "along a": 4.1, "along b": 4.6}, "hole_density_of_states_mass_mₑ": 5.0, "effective_density_of_valence_states_at_300_K_per_cm3": 2.8e+20, "valence_top_at": "Γ", "distance_to_the_next_valence_band_eV": 0.0}, "structure": {"cell": {"a": 8.137, "b": 7.262, "c": 6.357}, "sites": [["Li", "8e", 0.1564, 0, 0], ["Li", "8g", 0.1448, 0.2605, 0.25], ["Sn", "4c", 0, 0.6508, 0.25], ["O", "8f", 0, 0.2049, 0.0117], ["O", "8g", 0.2127, 0.5219, 0.25]], "relaxed_in": "r²SCAN", "starting_structure": "a calculated one from the Open Quantum Materials Database"}, "ground_state": {"method": "r²SCAN", "program": "dft", "energy_above_hull_meV_per_atom": 32, "magnetic_order": "none"}, "run_times": {"this_property": ["r²SCAN single point with band energies, 5 runs (18 atoms, 60 k-points): from 11 s (bands at 60 k-points) to 21 s (bands at 320 k-points) on 16 vCPUs (Intel Xeon), summing to 81 s.", "r²SCAN single point with band energies (18 atoms, 60 k-points, bands at 1 k-point): 8 s on 4 vCPUs (Intel Xeon).", "BoltzTraP2, band interpolation and Boltzmann transport (18 atoms, 7 bands, 494 irreducible k-points): 6 s on 4 vCPUs (AMD EPYC).", "Together these used 23 vCPU-minutes."]}}